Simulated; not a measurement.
{"formula": "InGa4S7", "space_group": "Pmn2_1", "property": "vacancy", "of": {"defect": "S vacancy", "charge": 0}, "method": {"name": "r²SCAN+rVV10 supercell, relaxed in a fixed cell", "program": "dft", "known_error": "In 25 pure metals the vacancy's energy was 0.3 eV from the measured one on average and up to 1.1 eV off, and five vacancies other than O's in compounds with a gap were 0.2 to 1.1 eV too low; no alloy or metallic compound was checked, and of magnetic compounds only two oxides, whose O vacancies were 0.3 and 0.9 eV too high."}, "notes": ["Only the neutral defect was calculated, though in a crystal with a gap a charged one may cost less.", "An element's sites are numbered in the order in which the structure lists them.", "The remaining notes are on the crystal's structure and ground state.", "r²SCAN+rVV10 can choose the wrong magnetic order, or give one to a crystal that really has none."], "caution": "The crystal's structure or ground state is in some doubt; see the notes after the results.", "values": {"formation_energy_with_its_atom_put_in_its_element_eV": null, "element_as": null, "change_of_net_moment_muB": null}, "structure": {"cell": {"a": 14.892, "b": 6.299, "c": 5.989}, "sites": [["In", "2a", 0, 0.0518, 0], ["Ga", "4b", 0.1234, 0.3447, 0.4802], ["Ga", "4b", 0.2442, 0.8215, 0.4873], ["S", "2a", 0, 0.1445, 0.5688], ["S", "4b", 0.1179, 0.6756, 0.6042], ["S", "4b", 0.1236, 0.3301, 0.0949], ["S", "4b", 0.2522, 0.1721, 0.5986]], "relaxed_in": "r²SCAN+rVV10", "starting_structure": "a calculated one from the Alexandria database"}, "ground_state": {"method": "r²SCAN+rVV10", "program": "dft", "energy_above_hull_meV_per_atom": 83, "magnetic_order": "antiferromagnetic"}, "notes_on_the_results": {"notes": ["Its energy isn't settled. Of the 76 atoms over 5.1 Å away, it moves 12 by more than the 0.5 Å that is allowed. The largest such move is In's 2.02 Å, so the supercell may be too small for it, or the crystal unstable. The crystal itself has a lower form, into which the defect lets it relax. With the atom put back, the supercell of 96 atoms relaxes to 15 meV per atom under the crystal, or 1.43 eV in all. There In has moved furthest, by 1.99 Å, and to within 0.1 Å the space group is Pm. In a supercell of 96 atoms that repeats every 12.0 Å, the calculation gave 1.61 eV for the vacancy on S3, against orthorhombic S₈ (space group Fddd). The vacancy is set against the supercell relaxed without it, which lies 1.43 eV under the undistorted crystal. A lone vacancy's energy in this crystal may be very different, so nothing here counts as a value. A learned potential (PET-OMat) gave DFT its first guess.", "The remaining notes are on the crystal's structure and ground state.", "Where a spin is spread over several atoms, as here, the gap in r²SCAN+rVV10 was typically about half of HSE06's in our tests."]}, "run_times": {"this_property": ["The learned potential PET-OMat, relaxations of a supercell with a vacancy (95 atoms, 4 defect positions): 4.1 min on 16 vCPUs (AMD EPYC).", "r²SCAN+rVV10 relaxation in a fixed cell, 14 runs (4 k-points, spin-polarised): from 1.7 min (95 atoms, 8 steps) to 5.5 min (96 atoms, 10 steps) on 16 vCPUs, summing to 39 min.", "r²SCAN+rVV10 single point, 7 runs: from 22 s (48 atoms, 8 k-points, spin-polarised) to 2.2 min (96 atoms, 24 k-points) on 16 vCPUs (AMD EPYC), summing to 8.1 min.", "Together these used 14 vCPU-hours.", "Its runs, timed or not, include those on the perfect crystal, but not any shared ones behind its element's energy."]}}